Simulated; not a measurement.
{"material": "amorphous SiO₂/largely crystalline HfO₂ with an oxide layer of 75% Ge and 25% Ce", "family": "dipole layers between amorphous silica and largely crystalline hafnia", "design": {"dopant": "Ge", "codopant": "Ce", "share": 25}, "added_cations_1e14_per_cm2": {"Ce": 1.81, "Ge": 5.44}, "method": "Learned potentials made this structure. NEP89 quenched the two films, and PET-MAD relaxed them, and then, with every mass set to 25 u, melted the middle of the stack at 5000 K, held it at 3200 K for 4.5 ps, cooled it to 1400 K in 9 ps and then to 100 K, and relaxed it. r²SCAN at 500 eV (PAW, Γ point, dipole correction) then relaxed it for up to 12 steps, towards 0.12 eV/Å. Atoms tagged 0 stayed where the potentials put them, and those tagged 2 moved as one body. The undoped stacks' and crystalline oxides' values were calculated beforehand in the DFT code, with the same PAW files. A threshold shift is the vacuum step of a blank, which is the same stack with a layer of HfO₂, less this stack's.", "check_against_measurements": "This method missed its check: for six elements, differences between mean shifts were 0.32 V off, where 0.25 was allowed and predicting no change gives 0.44. That supports a large change's direction, and not its size. The other quantities are unchecked. No measured shift was compared for Ce. No measured shift was compared for Ge.", "limits": "There is no silicon channel, gate metal or fixed charge, and the layer was put at the interface by hand. The potentials have no explicit long-range electrostatics. PET-MAD's energies favour large dipoles more than r²SCAN's do, so it probably exaggerates differences between layers. The slab's free faces can set its gap. The melt's height is fixed by an assumed volume for each oxide, which the added thickness mostly repeats.", "note": "This is one small glass. Its step scatters from glass to glass by 0.6 to 1.2 V, depending on the layer, so only the mean of many is a prediction. A state's shares are as the DFT code divides it among the atoms, and another division would give other shares.", "zero_of_the_shifts": "The blank only adds HfO₂ to HfO₂, which should shift nothing, yet its vacuum step lies 0.26 ± 0.05 V from that of the stack with no layer, for an unknown cause. So the zero of these shifts is unsure by about that much, and those from the blank were mostly more negative than the measured ones.", "threshold_shift_of_all_cells_V": {"mean": -0.281, "standard_error": 0.07, "cells": 121, "mean_from_the_stack_with_no_layer": -0.006}, "r2SCAN": {"vacuum_step_hafnia_less_silica_eV": -0.6, "slab_gap_eV": 1.12, "highest_filled_state_shares": {"O": 0.95, "Si": 0.0, "Hf": 0.05, "Ge": 0.0, "Ce": 0.0}, "lowest_empty_state_shares": {"O": 0.04, "Si": 0.0, "Hf": 0.0, "Ge": 0.0, "Ce": 0.96}, "threshold_shift_V": -0.985, "largest_force_left_eV_per_angstrom": 0.082, "dopants": {"Ce": {"effective_coordination_number": 4.34, "oxygen_bond_angstrom": 2.209, "share_of_its_oxygens_on_Si": 0.5, "share_of_its_oxygens_on_Hf": 0.7}, "Ge": {"effective_coordination_number": 4.41, "oxygen_bond_angstrom": 1.782, "share_of_its_oxygens_on_Si": 0.39, "share_of_its_oxygens_on_Hf": 0.61}}, "Si_O_Si_bridges": 38, "oxygens_on_one_Si": 20, "O_O_bonds": 0}, "structure_from_the_learned_potentials": {"cell_angstrom": [10.5, 10.5, 29.0], "elements": "O O Si O O O O Si O O O Si O O O Si O Si Si O O O O O O O Si O Si Si O O O Si O O Si O Si O Si O O O O Si O O Si O Si O O O O Si O O Si O O Si Si O O Si Si O Si Si O O O Hf O Hf O Hf Hf Hf Hf Hf O O O O O Hf O O O O O O O Hf O Hf O Hf O Hf O O Hf O Hf O Hf O O O Hf O O O O Hf O O O O O Hf O Hf Hf O O O Hf O Hf O O O O Hf O Hf O O O O O O Ge O Ce Ge O O O O O O O Ge Ge O Ce O O Ge Ge O O O", "tags": "011101100111100111110100110110010101000001100110000011000111101100001101111222121222221211121211222122211122121111222122121211211211111122222121111111111111111111111111", "positions_angstrom": [[8.967, 6.445, 8.133], [2.254, 1.041, 11.448], [2.552, 2.644, 11.415], [5.065, 6.903, 9.55], [9.405, 0.626, 8.019], [0.081, 6.554, 11.966], [9.355, 4.894, 10.324], [9.169, 3.607, 6.264], [5.308, 5.463, 5.305], [3.784, 6.48, 15.529], [1.06, 7.662, 14.206], [1.333, 7.394, 12.617], [4.077, 9.068, 13.083], [7.286, 8.563, 7.897], [1.901, 3.538, 7.546], [1.524, 10.186, 10.83], [1.364, 8.913, 11.871], [2.042, 4.339, 8.932], [9.228, 10.43, 9.449], [2.533, 9.704, 9.631], [4.008, 9.13, 7.386], [3.617, 4.748, 9.107], [6.119, 5.39, 7.738], [0.86, 5.498, 8.806], [7.998, 3.582, 14.965], [8.145, 1.873, 16.93], [3.455, 10.267, 8.381], [8.171, 5.525, 12.641], [7.252, 9.586, 14.54], [6.698, 5.622, 6.186], [3.082, 10.198, 5.224], [0.007, 0.266, 10.42], [2.336, 0.606, 7.557], [3.389, 1.756, 15.435], [7.866, 4.524, 5.839], [5.37, 9.906, 10.796], [9.377, 0.523, 6.392], [7.292, 7.122, 5.83], [1.704, 3.716, 5.943], [3.676, 7.601, 5.09], [1.979, 0.696, 5.962], [5.11, 8.175, 17.761], [5.761, 7.167, 11.999], [3.804, 6.419, 7.27], [4.608, 0.813, 8.904], [5.695, 3.414, 11.26], [7.616, 0.188, 9.757], [8.884, 2.026, 5.94], [8.414, 7.812, 8.807], [9.402, 3.874, 7.849], [4.685, 5.792, 8.461], [0.396, 0.261, 5.815], [1.746, 3.35, 10.191], [4.101, 3.162, 11.313], [2.661, 4.949, 5.38], [9.754, 5.168, 8.754], [0.123, 4.007, 5.582], [2.221, 3.27, 12.868], [8.961, 2.463, 15.674], [6.145, 4.858, 10.631], [7.606, 7.222, 10.126], [7.172, 8.71, 6.263], [9.636, 5.227, 11.913], [6.26, 2.131, 10.472], [8.358, 9.813, 5.894], [4.127, 9.036, 5.769], [3.829, 6.07, 5.687], [2.122, 2.226, 5.387], [6.239, 6.506, 10.599], [5.999, 0.619, 9.926], [5.762, 9.239, 5.597], [9.524, 8.831, 9.274], [7.221, 4.478, 20.227], [0.748, 3.208, 14.286], [6.071, 5.53, 14.593], [3.853, 9.471, 22.375], [0.352, 5.59, 23.855], [2.1, 1.635, 23.478], [7.648, 3.144, 18.707], [7.349, 4.227, 22.385], [7.17, 8.579, 18.365], [2.102, 6.887, 23.483], [9.092, 5.637, 21.903], [7.354, 8.035, 23.91], [9.089, 0.387, 21.892], [0.351, 8.033, 23.906], [3.748, 4.601, 20.17], [0.351, 4.224, 22.38], [9.527, 2.199, 19.122], [1.752, 2.256, 18.692], [7.034, 0.571, 15.081], [5.604, 8.357, 22.094], [8.732, 9.095, 14.879], [2.1, 5.636, 21.9], [9.022, 4.69, 18.302], [0.625, 8.94, 18.407], [7.349, 2.782, 23.908], [7.351, 9.473, 22.375], [9.098, 3.111, 22.091], [9.073, 5.967, 19.835], [9.1, 8.357, 22.091], [0.35, 9.472, 22.377], [7.346, 0.34, 23.849], [0.428, 4.577, 20.167], [9.018, 0.397, 19.823], [0.286, 7.895, 16.661], [9.097, 1.636, 23.477], [5.6, 3.11, 22.094], [6.022, 1.316, 16.628], [5.603, 5.639, 21.902], [8.991, 9.436, 18.379], [4.518, 9.557, 20.154], [1.828, 6.736, 16.088], [1.651, 4.959, 14.938], [3.853, 0.337, 23.848], [2.103, 3.108, 22.088], [0.352, 2.78, 23.901], [0.373, 3.579, 18.272], [5.598, 0.388, 21.89], [3.852, 8.032, 23.906], [3.795, 1.476, 17.026], [2.102, 8.357, 22.091], [7.234, 9.719, 20.278], [5.603, 6.886, 23.488], [4.396, 1.614, 19.697], [5.75, 6.651, 16.308], [5.599, 1.633, 23.478], [6.165, 0.021, 18.105], [2.761, 8.924, 15.716], [0.343, 0.34, 23.848], [5.423, 5.662, 19.787], [9.774, 1.618, 14.555], [2.088, 5.92, 19.667], [1.883, 1.548, 14.972], [0.181, 7.125, 19.569], [0.475, 10.46, 17.033], [7.348, 5.59, 23.865], [9.1, 6.888, 23.487], [3.848, 2.78, 23.908], [3.851, 4.224, 22.382], [2.098, 0.385, 21.895], [1.606, 5.192, 17.8], [3.851, 5.59, 23.857], [0.224, 9.866, 20.223], [10.189, 3.992, 12.791], [4.457, 0.592, 14.926], [7.236, 4.544, 13.749], [7.335, 7.027, 19.656], [3.677, 4.988, 13.822], [3.789, 8.529, 18.87], [7.173, 1.637, 19.977], [7.018, 9.491, 12.933], [2.345, 7.578, 18.194], [4.045, 3.169, 15.04], [6.039, 2.964, 17.638], [2.672, 6.45, 12.551], [10.285, 3.314, 16.262], [5.568, 8.901, 12.192], [4.156, 9.323, 14.811], [7.49, 7.395, 16.858], [0.272, 9.729, 15.212], [3.895, 7.08, 19.976], [5.555, 5.497, 17.853], [5.756, 0.464, 19.994], [3.076, 1.2, 18.657], [5.854, 8.707, 15.15], [6.166, 3.484, 12.815], [2.601, 9.969, 18.58]]}, "structure_after_r2SCAN": {"cell_angstrom": [10.5, 10.5, 29.0], "elements": "O O Si O O O O Si O O O Si O O O Si O Si Si O O O O O O O Si O Si Si O O O Si O O Si O Si O Si O O O O Si O O Si O Si O O O O Si O O Si O O Si Si O O Si Si O Si Si O O O Hf O Hf O Hf Hf Hf Hf Hf O O O O O Hf O O O O O O O Hf O Hf O Hf O Hf O O Hf O Hf O Hf O O O Hf O O O O Hf O O O O O Hf O Hf Hf O O O Hf O Hf O O O O Hf O Hf O O O O O O Ge O Ce Ge O O O O O O O Ge Ge O Ce O O Ge Ge O O O", "tags": "011101100111100111110100110110010101000001100110000011000111101100001101111222121222221211121211222122211122121111222122121211211211111122222121111111111111111111111111", "positions_angstrom": [[8.967, 6.445, 8.133], [2.196, 1.151, 11.507], [2.5, 2.756, 11.456], [5.049, 6.926, 9.531], [9.405, 0.626, 8.019], [-0.066, 6.776, 11.896], [9.315, 4.952, 10.314], [9.169, 3.607, 6.264], [5.308, 5.463, 5.305], [3.681, 6.838, 15.455], [0.907, 7.862, 14.166], [1.189, 7.579, 12.59], [3.975, 9.134, 13.005], [7.286, 8.563, 7.897], [1.901, 3.538, 7.546], [1.49, 10.316, 10.822], [1.275, 9.082, 11.873], [2.041, 4.35, 8.925], [9.195, 10.466, 9.455], [2.515, 9.789, 9.657], [4.008, 9.13, 7.386], [3.613, 4.754, 9.105], [6.119, 5.39, 7.738], [0.86, 5.498, 8.806], [7.899, 3.952, 14.973], [8.022, 2.219, 16.886], [3.455, 10.267, 8.381], [8.035, 5.748, 12.542], [7.084, 9.962, 14.471], [6.698, 5.622, 6.186], [3.082, 10.198, 5.224], [-0.031, 0.363, 10.406], [2.336, 0.606, 7.557], [3.267, 2.025, 15.306], [7.866, 4.524, 5.839], [5.357, 9.853, 10.692], [9.377, 0.523, 6.392], [7.292, 7.122, 5.83], [1.704, 3.716, 5.943], [3.676, 7.601, 5.09], [1.979, 0.696, 5.962], [4.987, 8.616, 17.68], [5.707, 7.22, 11.986], [3.804, 6.419, 7.27], [4.608, 0.813, 8.904], [5.643, 3.469, 11.306], [7.595, 0.261, 9.75], [8.884, 2.026, 5.94], [8.414, 7.812, 8.807], [9.402, 3.874, 7.849], [4.685, 5.792, 8.461], [0.396, 0.261, 5.815], [1.718, 3.38, 10.18], [4.052, 3.236, 11.367], [2.661, 4.949, 5.38], [9.754, 5.168, 8.754], [0.123, 4.007, 5.582], [2.108, 3.491, 12.837], [8.859, 2.813, 15.653], [6.098, 4.885, 10.606], [7.588, 7.24, 10.12], [7.172, 8.71, 6.263], [9.518, 5.434, 11.868], [6.187, 2.131, 10.583], [8.358, 9.813, 5.894], [4.127, 9.036, 5.769], [3.829, 6.07, 5.687], [2.122, 2.226, 5.387], [6.215, 6.538, 10.596], [5.974, 0.645, 9.936], [5.762, 9.239, 5.597], [9.49, 8.862, 9.302], [7.106, 5.012, 20.117], [0.655, 3.52, 14.276], [5.966, 5.851, 14.553], [3.736, 10.033, 22.267], [0.235, 6.152, 23.747], [1.984, 2.197, 23.37], [7.509, 3.677, 18.587], [7.232, 4.789, 22.277], [7.05, 9.09, 18.253], [1.985, 7.449, 23.375], [8.975, 6.199, 21.795], [7.237, 8.597, 23.802], [8.972, 0.948, 21.784], [0.234, 8.595, 23.798], [3.642, 5.15, 20.064], [0.234, 4.786, 22.272], [9.395, 2.734, 19.03], [1.673, 2.761, 18.515], [6.852, 0.974, 14.926], [5.487, 8.919, 21.986], [8.562, 9.491, 14.84], [1.983, 6.198, 21.792], [8.907, 5.205, 18.189], [0.497, 9.417, 18.331], [7.232, 3.344, 23.8], [7.234, 10.035, 22.267], [8.981, 3.673, 21.983], [8.948, 6.479, 19.725], [8.984, 8.919, 21.983], [0.233, 10.034, 22.269], [7.229, 0.902, 23.741], [0.311, 5.091, 20.071], [8.89, 0.918, 19.708], [0.177, 8.329, 16.586], [8.98, 2.198, 23.369], [5.483, 3.672, 21.986], [5.913, 1.788, 16.504], [5.486, 6.201, 21.794], [8.874, 9.92, 18.284], [4.411, 10.088, 20.038], [1.713, 7.124, 16.044], [1.612, 5.24, 14.908], [3.736, 0.899, 23.74], [1.986, 3.669, 21.98], [0.235, 3.342, 23.793], [0.254, 4.068, 18.206], [5.482, 0.949, 21.782], [3.735, 8.594, 23.798], [3.705, 1.758, 16.886], [1.985, 8.919, 21.983], [7.121, 10.25, 20.166], [5.486, 7.448, 23.38], [4.284, 2.134, 19.543], [5.661, 7.055, 16.239], [5.482, 2.195, 23.37], [6.03, 0.506, 17.989], [2.61, 9.246, 15.617], [0.226, 0.902, 23.74], [5.318, 6.233, 19.706], [9.648, 1.957, 14.532], [1.986, 6.431, 19.591], [1.739, 1.856, 14.929], [0.058, 7.636, 19.49], [0.355, 10.892, 16.916], [7.231, 6.152, 23.757], [8.983, 7.449, 23.379], [3.731, 3.341, 23.8], [3.734, 4.786, 22.274], [1.981, 0.946, 21.787], [1.477, 5.685, 17.708], [3.734, 6.151, 23.749], [0.098, 10.408, 20.105], [10.065, 4.256, 12.806], [4.233, 0.868, 14.664], [7.118, 4.833, 13.72], [7.216, 7.559, 19.566], [3.576, 5.291, 13.817], [3.671, 9.034, 18.779], [7.038, 2.165, 19.84], [6.872, 9.711, 12.876], [2.234, 8.051, 18.116], [3.984, 3.425, 14.956], [5.944, 3.454, 17.456], [2.52, 6.63, 12.487], [10.173, 3.682, 16.224], [5.489, 8.955, 12.157], [4.001, 9.61, 14.691], [7.364, 7.851, 16.786], [0.12, 10.087, 15.126], [3.772, 7.622, 19.92], [5.492, 5.929, 17.79], [5.634, 0.984, 19.878], [2.963, 1.664, 18.538], [5.707, 9.08, 15.097], [6.107, 3.671, 12.851], [2.458, 10.443, 18.506]]}, "run_times": ["melt and quench of 2 cells with the learned potential PET-MAD, 64 runs (168 atoms): 2,099 to 6,248 s each on 4 vCPUs (AMD EPYC, Intel Xeon).", "r²SCAN relaxation, 127 runs (168 atoms): 336 to 10,335 s each on 16 vCPUs (AMD EPYC, Intel Xeon).", "HSE06 single point, 4 runs (168 atoms): 605 to 1,280 s each on 16 vCPUs (AMD EPYC, Intel Xeon)."]}